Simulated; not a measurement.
{"formula": "La3Ir2Si4", "space_group": "C2/m", "property": "electric field gradients and quadrupole couplings", "method": {"name": "r²SCAN", "program": "dft", "known_error": "These runs use's own PAW data, which differ from the ground state's."}, "notes": ["The gradients are for atoms at rest. Vzz is the tensor's principal value of largest size. A coupling is the size of eQVzz/h, for the isotope's tabulated quadrupole moment Q (Stone, IAEA, INDC(NDS)-0833, 2021). A site's number counts its element's sites in the structure's order.", "Spin–orbit coupling is left out, which can move the gradients at and beside Ir. In our tests it moved some heavy elements' by next to nothing, and Bi's in Bi₂Se₃ by over half."], "caution": "Some of these results are doubtful; see the notes after them.", "values": {"sites": {"La1": {"Vzz_1e21_V_per_m2": -2.88, "asymmetry": 0.65, "isotope": "139La", "quadrupole_coupling_size_MHz": 14.3, "highest_NQR_line_MHz": 2.93}, "La2": {"Vzz_1e21_V_per_m2": 17.2, "asymmetry": 0.39, "isotope": "139La", "quadrupole_coupling_size_MHz": 85.6, "highest_NQR_line_MHz": 18.0}, "Ir": {"Vzz_1e21_V_per_m2": 13.0, "asymmetry": 0.64, "Vzz_axis": "towards a neighbouring Si", "isotope": "191Ir", "quadrupole_coupling_size_MHz": 257, "highest_NQR_line_MHz": 137}, "Si1": {"Vzz_1e21_V_per_m2": 3.87, "asymmetry": 0.39}, "Si2": {"Vzz_1e21_V_per_m2": -4.73, "asymmetry": 0.74}}}, "structure": {"cell": {"a": 11.719, "b": 4.186, "c": 8.243, "beta": 109.1}, "sites": [["La", "2a", 0, 0, 0], ["La", "4i", 0.398, 0, 0.3116], ["Ir", "4i", 0.2994, 0, 0.6415], ["Si", "4i", 0.1184, 0, 0.3957], ["Si", "4i", 0.2787, 0, 0.9234]], "relaxed_in": "r²SCAN", "starting_structure": "a calculated one from the Alexandria database"}, "ground_state": {"method": "r²SCAN", "program": "dft", "energy_above_hull_meV_per_atom": 72, "magnetic_order": "none"}, "notes_on_the_results": {"notes": ["By Löwdin's projections in the DFT code, Ir's d orbitals hold 8.06 electrons, and dxy + dx²−y² − (dxz + dyz)/2 − dz² is +0.10, with z along the axis of Vzz. These counts move charge from anions to cations, so they compare only between sites with like neighbours, and to about 0.03 electron. A positive imbalance makes Vzz more positive, but uneven p orbitals, which aren't counted, often outweigh it.", "The gradient at Ir is less sure than the known error says.", "At La1, La2, Si1 and Si2, a coarser mesh of k-points may change the gradient by up to a quarter, or by 0.04 × 10²¹ V/m² where it is small.", "The remaining notes are on the crystal's structure and ground state.", "Another structure of this formula, one from Alexandria in space group C2/m too but with its atoms arranged differently, lies 20 meV per atom below the crystal."]}, "run_times": {"this_property": ["r²SCAN single point with electric field gradients (9 atoms, 2,160 k-points): 42 s on 16 vCPUs (Intel Xeon).", "r²SCAN single point with electric field gradients on a coarser k-mesh as a check (9 atoms, 960 k-points): 2.6 min on 4 vCPUs (Intel Xeon).", "r²SCAN single point (9 atoms, 480 k-points): 18 s on 16 vCPUs (Intel Xeon).", "Together these used 27 vCPU-minutes."]}}